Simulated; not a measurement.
{"formula": "Sr3Mg2Sb4", "space_group": "C2/m", "property": "band gap", "method": {"name": "HSE06, without phonons or spin–orbit coupling, but for the values that name the coupling", "program": "dft", "known_error": "In our tests HSE06 closed several narrow gaps, of up to 0.3 eV, and an optical one of 0.75 eV. A zero can also be false where the real crystal has a lower symmetry."}, "structure": {"cell": {"a": 17.245, "b": 4.707, "c": 7.59, "beta": 112.28}, "sites": [["Sr", "2a", 0, 0, 0], ["Sr", "4i", 0.1392, 0, 0.5688], ["Mg", "4i", 0.3237, 0, 0.0199], ["Sb", "4i", 0.2094, 0, 0.2108], ["Sb", "4i", 0.4942, 0, 0.3075]], "relaxed_in": "r²SCAN+rVV10", "starting_structure": "a calculated one, made by putting other elements into a structure from the Materials Project or the Crystallography Open Database and relaxing it with the learned potential PET-OMat"}, "values": {"band_gap_eV": 0.0, "band_gap_with_spin_orbit_eV": 0.0}, "ground_state": {"method": "r²SCAN+rVV10", "program": "dft", "energy_above_hull_meV_per_atom": 27, "band_gap_eV": 0.0, "band_gap_with_spin_orbit_eV": 0.0, "magnetic_order": "none"}, "notes_on_the_results": {"notes": ["The valence and conduction bands overlap, by at least 0.07 eV.", "When HSE06 is made self-consistent with spin–orbit coupling, any gap is still under 0.05 eV."]}, "run_times": {"this_property": ["HSE06 single point with band energies (9 atoms, 72 k-points, bands at 6 k-points): 30 s on 16 vCPUs (AMD EPYC).", "HSE06+SOC single point with band energies (9 atoms, 72 k-points, bands at 4 k-points): 2.7 min on 32 vCPUs (AMD EPYC).", "Together these used 93 vCPU-minutes."]}}